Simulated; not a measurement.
{"formula": "K2Pb(OH)6", "space_group": "R-3", "property": "point defect", "of": {"defect": "N on O's site"}, "method": {"name": "r²SCAN supercell at one k-point, searched from several starting structures in PBEsol, corrected for its size, and set against HSE06's band edges", "program": "VASP 6.6.1, with our DFT code for the band edges and the permittivity, and pydefect 0.10.1 for the correction", "known_error": "Twenty-four acceptors' levels were 0.26 eV from measured ones on average, and mostly too deep; formation energies were 0.5 eV off for Schottky and Frenkel pairs, nearly all in halides, and a like calculation of neutral oxygen vacancies was 0.8 eV off."}, "notes": ["Charges from +3 to −1 were calculated, in a supercell of 105 atoms whose images lie 11.0 Å apart. There, at one mean-value k-point, away from Γ, VASP relaxed 20 defect structures with PBEsol, and then, with r²SCAN, the best at each charge that the defect held. A relaxation stops, often at its first step in the second functional, once it is predicted to gain under 4 meV more in the first or 8 meV in the second, and that gain is counted. One that runs out of steps may have up to 50 meV left. The size correction (after Kumagai and Oba) uses a static permittivity of 7.0 to 7.9 by axis.", "The remaining notes are on the crystal's structure and ground state.", "The gap in r²SCAN is typically 20 to 30% too narrow, by our tests."], "caution": "Some of these results are doubtful; see the notes after them.", "values": {"stable_charges": null, "transition_levels": null, "formation_energy_with_fermi_level_at_valence_band_top_eV": null, "formation_energy_with_fermi_level_in_mid_gap_eV": null}, "structure": {"cell": {"a": 6.641, "c": 12.839}, "sites": [["K", "6c", 0, 0, 0.2875], ["Pb", "3a", 0, 0, 0], ["O", "18f", 0.0293, 0.4472, 0.762], ["H", "18f", 0.0018, 0.449, 0.1953]], "relaxed_in": "r²SCAN", "starting_structure": "a calculated one from the Materials Project"}, "ground_state": {"method": "r²SCAN", "program": "our DFT code", "energy_above_hull_meV_per_atom": 0, "magnetic_order": "none"}, "notes_on_the_results": {"notes": ["The band edges are HSE06's, by our DFT code, 3.8 eV apart. Aligned by the mean electrostatic potential, HSE06's valence-band top lies 0.69 eV below r²SCAN's, and its conduction-band bottom 0.31 eV above r²SCAN's, whose gap is 2.79 eV with the supercell's settings. These values leave out spin–orbit coupling, which hardly changes the ground state's gap. Unless it is said below, a deep level stays put while those edges move, so its depth changes by that edge's shift.", "The defect's levels aren't settled, since at a charge of +3 and +1 a run didn't finish or didn't settle.", "The study goes on without counting those runs of the defect, so none of the numbers below is settled. The perfect crystal itself may gain by the distortion that one of the defect's states sets off. As the Fermi level rises through the gap, the defect's charge goes from +3 to +2, then +1, then 0, then −1. (+3/+2) lies 1.56 eV above the valence-band top and 2.23 eV below the conduction-band bottom. (+2/+1) lies 1.67 eV above the valence-band top and 2.12 eV below the conduction-band bottom. (+1/0) lies 2.66 eV above the valence-band top and 1.14 eV below the conduction-band bottom. (0/−1) lies 2.87 eV above the valence-band top and 0.92 eV below the conduction-band bottom.", "At a charge of −1, it has 2 H at 1.03 Å, where O had 1 H at 0.98 Å, and lies 1.3 Å off the site, and 2 H atoms have moved 1.0 to 1.2 Å off their sites. At a charge of 0, with one unpaired electron and 88% of the atoms' spin on one Pb and four O, it has 2 H at 1.03 Å, where O had 1 H at 0.98 Å, and lies 1.2 Å off the site, and 2 H atoms have moved 1.0 to 1.2 Å off their sites. At a charge of +1, it has 2 H at 1.03 Å, where O had 1 H at 0.98 Å, and lies 1.1 Å off the site, and one H atom has moved 1.3 Å off its site. At a charge of +2, with one unpaired electron and 94% of the atoms' spin on one N and one O, it has 1 H at 1.04 Å, where O had 1 H at 0.98 Å (of which 1 H is now 1.73 Å away), and lies 1.2 Å off the site, and 2 H atoms have moved 1.0 to 1.3 Å off their sites. At a charge of +3, it has 2 O at 1.27 Å, where O had 1 H at 0.98 Å (of which 1 H is now 1.90 Å away), and lies 2.3 Å off the site, and one O atom has moved 1.6 Å off its site.", "Formation energy, not settled: 3.96 eV with the Fermi level in mid-gap (−1.18 eV at the valence-band top and 3.80 eV at the conduction-band bottom), with chemical potentials, counted from the elements at 0 K, of −1.03 eV for N and −0.88 eV for O, in equilibrium with N₂ gas at 1000 K and 1 bar, solid KOH·H₂O from the Materials Project and solid PbO from the Materials Project. By these energies the crystal can't form from H₂ and O₂ at 1000 K and 1 bar (−0.71 eV for H and −1.10 eV for O), so the growth that needs the least of those gases is taken, whether or not it is the best. Where the energy is below zero, the defect would form until it had moved the Fermi level.", "At a charge of −1 the defect can capture a hole from the valence-band top, which frees 2.87 eV. Its luminescence isn't settled, since its levels aren't, so these numbers are only for information. The atoms then move, by 3.2 amu^½ Å in mass-weighted distance, and give 1.00 eV to phonons, so the emission peaks at 1.88 eV. Of that relaxation, 0.35 eV is the correction for the cell's size, mostly for the ions' polarisation beyond it. The motion and its forces are only those within the cell. By the forces that set off that motion, the phonons' mean energy is 93 meV, and so the Huang–Rhys factor is 11. That makes the band 0.72 eV wide at half its height in the cold, and 0.74 eV at 300 K. The two states' parabolas cross 0.89 eV up, which is the classical barrier to capture without light. Any error in HSE06's gap passes into these energies.", "At a charge of +3 and +1 at least one starting structure didn't settle, or rearranged the whole cell, and is left out.", "No charge more positive than +3 was calculated, though it may reach one, so a level may be missing, and the formation energy too high. At a charge of +3 it has moved so far that it is really an interstitial beside a vacancy. Only the nearest neighbours are listed, so longer bonds may be left out."]}, "run_times": {"this_property": ["Our DFT code, r²SCAN single point (15 atoms, 4×4×4 k-mesh): 5 s on 4 vCPUs (Intel Xeon).", "Our DFT code, HSE06 single point (15 atoms, 4×4×4 k-mesh): 23 s on 16 vCPUs (Intel Xeon).", "Our DFT code, r²SCAN single point with band energies (15 atoms, 5×5×5 k-mesh, bands at 4 k-points): 9 s on 4 vCPUs (Intel Xeon).", "Our DFT code, r²SCAN DFPT Γ-point phonons, permittivity and Born charges with their ground state (15 atoms, 80 k-points, further k-points of its own for the field's response): 22 s on 16 vCPUs (AMD EPYC).", "pydefect, finite-size charge corrections, 34 runs: 2 to 4 s each on 4 vCPUs (AMD EPYC), summing to 89 s.", "Its runs, timed or not, include those on the perfect crystal, and any on an element, but not those behind its hull of competing phases."]}}